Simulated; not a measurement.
{"formula": "Ag3Sb2F18", "space_group": "P2_1/c", "property": "relaxed structure and formation energy", "method": {"name": "r²SCAN+rVV10", "program": "dft", "known_error": "On layered crystals in our tests, it missed measured formation enthalpies by 0.08 eV per atom and volumes by 1.9% on average; but in 131 F-rich crystals, r²SCAN+rVV10, mostly without a U, made every volume smaller than the measured one, by 6% on average. Its competing phases and elements may have used any of our builds. Put on one zero, their energies agreed within 0.13 meV per atom in nine of ten, but about one magnetic run in fifty ended in another state."}, "notes": ["The values with spin–orbit coupling rest on a further run, with no atom moved and the spins started along c. All the others leave it out.", "The hull is built from a list of measured and predicted phases of these elements, in the same method. Most of those were relaxed by a learned potential and then loosely by DFT, which in a few left the potential's cell as it was.", "In our tests the cohesive energies of 22 transition metals missed by 0.4 eV per atom on average, and a compound carries its elements' errors in proportion.", "A label such as Ag1 counts that element's sites, in the structure's order.", "The formation energy is relative to fcc Ag, rhombohedral Sb and F₂ molecules.", "Our list of phases has no other structure of this formula, so none was compared.", "Without a U, the gap in r²SCAN+rVV10 of a compound with moments on an open d shell can be several times too narrow.", "r²SCAN+rVV10 can choose the wrong magnetic order, or give one to a crystal that really has none."], "values": {"formation_energy_eV_per_atom": -1.886, "energy_above_hull_meV_per_atom": 0, "cohesive_energy_eV_per_atom": 3.24, "band_gap_eV": 0.92, "gap_is_direct": true, "least_direct_gap_eV": 0.92, "density_g_per_cm3": 4.87, "volume_Å3_per_atom": 13.47, "magnetic_order": "antiferromagnetic", "kind_of_order_is_decided_in_this_method": true, "net_moment_μB_per_formula_unit": 0.0, "formation_energy_with_spin_orbit_eV_per_atom": -1.884, "band_gap_with_spin_orbit_eV": 0.88, "dimensions_of_bonding": 2, "is_polar": false, "nearest_neighbours_Å": {"Sb–F": 1.86, "Ag–F": 1.87}, "neighbours": {"Ag1": "6 F (4 at 2.10 and 2 at 2.52 Å) [2 more F at 2.90 Å]", "Ag2": "5 F (4 at 1.87 to 2.01 and 1 at 2.53 Å) [2 more F at 2.74 to 2.77 Å]", "Sb": "6 F at 1.86 to 2.00 Å [SbF₆ octahedron, angles 85 to 95°]", "F1": "1 Ag at 1.87 Å", "F2 and F4": "2 Ag at 1.95 to 2.10 Å (119 to 132° apart)", "F3 and F6": "1 Sb at 1.89 Å and 1 Ag at 2.52 to 2.53 Å (Sb–F–Ag 137 to 150°)", "F5": "1 Sb at 2.00 Å and 1 Ag at 2.01 Å (Sb–F–Ag 152°)", "F7, F8 and F9": "1 Sb at 1.86 to 1.88 Å"}, "shortest_distances_of_other_pairs_Å": {"Ag–Ag": 3.48, "Ag–Sb": 3.9}, "lowest_mixture_of_other_formulas": [{"formula": "AgSb2F12", "space_group": "P-1", "share_of_atoms": 0.652, "formation_energy_eV_per_atom": -2.262, "structure_is_from": "the Materials Project"}, {"formula": "AgF3", "space_group": "P6_122", "share_of_atoms": 0.348, "formation_energy_eV_per_atom": -1.177, "structure_is_from": "the Materials Project"}], "energy_above_that_mixture_meV_per_atom": -1}, "structure": {"cell": {"a": 8.691, "b": 8.309, "c": 9.967, "beta": 120.62}, "sites": [["Ag", "2a", 0, 0, 0], ["Ag", "4e", 0.1766, 0.1686, 0.3694], ["Sb", "4e", 0.3569, 0.6307, 0.2184], ["F", "4e", 0.1066, 0.2103, 0.6889], ["F", "4e", 0.1443, 0.5215, 0.7437], ["F", "4e", 0.1558, 0.6337, 0.2444], ["F", "4e", 0.1945, 0.1365, 0.9865], ["F", "4e", 0.2116, 0.0222, 0.5435], ["F", "4e", 0.2395, 0.7082, 0.5652], ["F", "4e", 0.4461, 0.0486, 0.8481], ["F", "4e", 0.4646, 0.1159, 0.3338], ["F", "4e", 0.4818, 0.7198, 0.8793]], "relaxed_in": "r²SCAN+rVV10", "before_relaxation": {"source": "a guess, made by putting other elements into another crystal's structure, and relaxing or resizing it with learned potentials", "space_group": "P2_1/c", "cell": {"a": 8.869, "b": 8.515, "c": 10.15, "beta": 121.02}, "sites": [["Ag", "2a", 0, 0, 0], ["Ag", "4e", 0.1701, 0.1696, 0.3716], ["Sb", "4e", 0.3536, 0.6325, 0.2116], ["F", "4e", 0.1062, 0.1992, 0.7024], ["F", "4e", 0.1387, 0.5084, 0.7328], ["F", "4e", 0.1561, 0.6373, 0.2375], ["F", "4e", 0.1784, 0.1441, 0.9934], ["F", "4e", 0.2075, 0.0172, 0.5378], ["F", "4e", 0.2371, 0.7063, 0.563], ["F", "4e", 0.4429, 0.0415, 0.8419], ["F", "4e", 0.475, 0.1177, 0.3444], ["F", "4e", 0.4839, 0.7243, 0.8724]]}}, "notes_on_the_results": {"notes": ["DFT reaches this structure both by itself and after a learned potential has taken the relaxation's first steps. No distortion of lower symmetry was looked for, except any that an order of spins or orbitals brings, so the crystal may be unstable against one.", "Through its 6 F, Ag1 shares corners with 4 Ag (Ag–F–Ag 119 to 132°) and 2 Sb. Through its 5 F, Ag2 shares corners with 2 Ag (Ag–F–Ag 119 to 132°) and 2 Sb. Through its 6 F, Sb shares corners with 3 Ag.", "The strongest bonds, judged by their lengths, form layers, and the shortest contact between those is F–F at 2.70 Å.", "The relaxed crystal is itself among the listed phases, one built by analogy with a form of Au₃Sb₂F₁₈.", "The band gap is direct, at the zone-boundary point k = (0.5, 0.5, −0.5). The conduction bands are as low at the zone-boundary point k = (0, 0.5, 0), to within 0.01 eV. Here k is in the reciprocal axes of the conventional cell."]}, "run_times": {"relaxation_and_ground_state": ["The learned potential PET-MAD, first guess at the structure, which DFT may not use (46 atoms): 31 s on 4 vCPUs (AMD EPYC).", "r²SCAN+rVV10 single point, 12 runs: from 12 s (46 atoms, 36 k-points, light settings) to 66 s (92 atoms, 18 k-points, spin-polarised, light settings) on 16 vCPUs (AMD EPYC), summing to 6.7 min.", "r²SCAN+rVV10 relaxation, 5 runs (46 atoms, spin-polarised): from 40 s (36 k-points, 2 steps) to 1.9 min (36 k-points, 12 steps) on 16 vCPUs, summing to 5.6 min.", "r²SCAN+rVV10 single point with band energies, 3 runs (46 atoms, spin-polarised): from 37 s (3×3×3 k-mesh, bands at 15 k-points) to 2.6 min (72 k-points, bands at 131 k-points) on 16 vCPUs, summing to 5.3 min.", "r²SCAN+rVV10+SOC single point with band energies (46 atoms, 3×3×3 k-mesh, bands at 15 k-points): 1.8 min on 16 vCPUs (AMD EPYC).", "Together these used 5.2 vCPU-hours."]}}